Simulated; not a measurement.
{"formula": "Ca2MnSbO6", "space_group": "P-1", "property": "Mössbauer parameters", "of": {"nucleus": "121Sb"}, "method": {"name": "r²SCAN", "program": "dft", "known_error": "In our tests its isomer shifts missed 16 measured ones by 0.5 mm/s on average, and its quadrupole couplings missed 83 measured ones of various elements, three of them Sb's, by 10% in the median."}, "notes": ["The parameters are for atoms at rest. Velocities are for the γ ray of 37.13 keV. They are calculated without the U, on the structure and in the magnetic order that r²SCAN+U gave. The coupling is eQVzz, for the ground level's tabulated quadrupole moment Q of −543 mb (Stone, IAEA, INDC(NDS)-0833, 2021). A site's number counts its element's sites in the structure's order.", "The hyperfine field rests on the calculated magnetic order, leaves out its orbital and dipolar parts, and isn't given as a value. At Sb in Pd₂MnSb it was 15% too large (Phys. Rev. C 13, OSTI 7362589).", "The isomer shift is against InSb, from the density at the nucleus by a straight line that is fitted to the measured shifts of 16 sites. In our tests that line put InSb itself at +0.47 mm/s, and not at zero. How well it ranks similar crystals hasn't been tested.", "Spin–orbit coupling is left out, which can move the gradients at and beside Sb. In our tests it moved some heavy elements' by next to nothing, and Bi's in Bi₂Se₃ by over half.", "The gradients are those of the magnetic state, whose order, uneven filling of the orbitals or slight distortion can give a site a gradient or an asymmetry that the structure's symmetry forbids.", "The remaining notes are on the crystal's structure and ground state.", "In our tests on oxides, the gap in r²SCAN with a U missed measured ones by 0.5 eV on average, and was about as often too wide as too narrow.", "r²SCAN+U can choose the wrong magnetic order, or give one to a crystal that really has none."], "caution": "The crystal's structure or ground state is in some doubt; see the notes after the results.", "values": {"sites": {"Sb1": {"isomer_shift_mm_per_s": 7.92, "quadrupole_coupling_mm_per_s": 4.55, "Vzz_1e21_V_per_m2": -10.4, "asymmetry": 0.2, "Vzz_axis": "towards a neighbouring O", "contact_hyperfine_field_T": null}, "Sb2": {"isomer_shift_mm_per_s": 7.95, "quadrupole_coupling_mm_per_s": 4.83, "Vzz_1e21_V_per_m2": -11.0, "asymmetry": 0.13, "Vzz_axis": "towards a neighbouring O", "contact_hyperfine_field_T": null}}, "mean_isomer_shift_mm_per_s": 7.93}, "structure": {"cell": {"a": 5.502, "b": 5.644, "c": 7.573, "alpha": 89.55, "beta": 89.63, "gamma": 85.88}, "sites": [["Ca", "2i", 0.0021, 0.5518, 0.2498], ["Ca", "2i", 0.4838, 0.0514, 0.249], ["Mn", "1a", 0, 0, 0], ["Mn", "1h", 0.5, 0.5, 0.5], ["Sb", "1b", 0, 0, 0.5], ["Sb", "1e", 0.5, 0.5, 0], ["O", "2i", 0.0935, 0.0288, 0.7537], ["O", "2i", 0.184, 0.2772, 0.4508], ["O", "2i", 0.219, 0.3143, 0.0438], ["O", "2i", 0.2961, 0.802, 0.0469], ["O", "2i", 0.3027, 0.7921, 0.4493], ["O", "2i", 0.4085, 0.5343, 0.7455]], "relaxed_in": "r²SCAN+U (U = 1.7 eV on Mn)", "starting_structure": "a calculated one from the Materials Project"}, "ground_state": {"method": "r²SCAN+U", "program": "dft", "energy_above_hull_meV_per_atom": 0, "magnetic_order": "antiferromagnetic"}, "notes_on_the_results": {"notes": ["At Sb1 the calculation gives a contact hyperfine field of size 12.1 T.", "At Sb2 the calculation gives a contact hyperfine field of size 14.0 T.", "By Löwdin's projections, Sb1's valence shell holds 0.96 s and 1.81 p electrons, of which the p orbital along the axis of Vzz holds 0.61 electrons, and the two across it 0.60 each on average; Sb2's valence shell holds 0.96 s and 1.80 p electrons, of which the p orbital along the axis of Vzz holds 0.61 electrons, and the two across it 0.60 each on average. These counts move charge from anions to cations, so they compare only between sites with like neighbours, and to about 0.03 electron. In our tests an imbalance of under 0.2 electron followed the gradient poorly. In a few test crystals an s electron was worth about −19 mm/s of shift, and a p electron +1.", "The remaining notes are on the crystal's structure and ground state.", "The electrons with a U may settle in several states, and this is the lowest that a search found in this cell."]}, "run_times": {"this_property": ["r²SCAN single point, 3 runs (40 atoms, spin-polarised): from 36 s (3×3×3 k-mesh) to 2.2 min (90 k-points) on 16 vCPUs (AMD EPYC), summing to 4.5 min.", "r²SCAN single point with electric field gradients (40 atoms, 90 k-points, spin-polarised): 1.7 min on 16 vCPUs (AMD EPYC).", "Together these used 98 vCPU-minutes."]}}